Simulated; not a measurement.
{"formula": "Ta4Mo3Fe", "space_group": "Pmmm", "property": "Bader charges", "method": {"name": "r²SCAN, with Bader's analysis of the density", "program": "our DFT code", "known_error": "In our tests on over 100 crystals, our DFT code's and VASP's mean charges of an element differed by 0.01 e in the median, and by about 0.3 e at most, in perchlorates, where our DFT code's match a calculation with all the electrons."}, "notes": ["Sites are numbered by element in the order of the structure's list, and are given only where an element's atoms differ by 0.05 e or more.", "A Bader charge is not an oxidation state: in a salt it's usually smaller, and in an alloy it also counts how the atoms share the space.", "Our own script averages the atoms' charges, and gives any maximum of the density on a bond between two like atoms of a non-metal or metalloid to those atoms.", "Electrons between the atoms, as in an electride, count as an atom's unless the density has a maximum there.", "The values leave out spin–orbit coupling.", "The remaining notes are on the crystal's structure and ground state.", "r²SCAN puts the magnetic metals Cr, Fe and Co too low in energy beside many of their compounds, so one that has been made can seem unstable, most of all where that element is among its competing phases.", "r²SCAN can give a metal moments that are too large, or that the real one lacks, and can choose the wrong order."], "structure": {"cell": {"a": 3.198, "b": 4.499, "c": 8.962}, "sites": [["Ta", "1a", 0, 0, 0], ["Ta", "1c", 0, 0, 0.5], ["Ta", "2r", 0, 0.5, 0.2568], ["Mo", "1f", 0.5, 0.5, 0], ["Mo", "2s", 0.5, 0, 0.2557], ["Fe", "1h", 0.5, 0.5, 0.5]], "relaxed_in": "r²SCAN", "starting_structure": "a calculated one from the Alexandria database"}, "values": {"mean_charges_e": {"Ta": 0.64, "Mo": -0.6, "Fe": -0.76}, "charges_of_unlike_sites_e": {"Ta1": 0.6, "Ta2": 0.67, "Ta3": 0.64}, "mean_basin_volumes_Å3": {"Ta": 15.3, "Mo": 17.6, "Fe": 14.9}}, "ground_state": {"method": "r²SCAN", "program": "our DFT code", "energy_above_hull_meV_per_atom": 29, "magnetic_order": "antiferromagnetic"}, "run_times": {"this_property": ["Our DFT code, r²SCAN single point with Bader charges (16 atoms, 320 k-points, spin-polarised): 1.8 min on 16 vCPUs (AMD EPYC)."]}}